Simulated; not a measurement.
{"formula": "VNi4Pd3", "space_group": "I4/mmm", "property": "magnetic moments under pressure", "method": {"name": "r²SCAN, from cells of slightly less and more volume with the shape and atoms relaxed, at 0 K", "program": "dft", "known_error": "In our tests of r²SCAN on three strongly magnetic metals, the net moment's fall with pressure was within 12% of the measured one in two of them, but three times too small in YFe₂, and in 29 crystals whose d ln m/d ln V was 1 or more, another meta-GGA found no magnetic order in half, and typically differed by a factor of two in the rest."}, "caution": "Some of these results are doubtful; see the notes after them.", "values": {"log_moment_slope_with_log_volume": 16.3, "hydrostatic_bulk_modulus_GPa": 193}, "structure": {"cell": {"a": 3.752, "c": 14.116}, "sites": [["V", "2a", 0, 0, 0], ["Ni", "8g", 0, 0.5, 0.1196], ["Pd", "2b", 0, 0, 0.5], ["Pd", "4e", 0, 0, 0.2516]], "relaxed_in": "r²SCAN", "starting_structure": "a calculated one from the Alexandria database"}, "ground_state": {"method": "r²SCAN", "program": "dft", "energy_above_hull_meV_per_atom": 86, "magnetic_order": "ferrimagnetic"}, "notes_on_the_results": {"notes": ["With 2% less and more volume (steps of 0.02 in ln V), and the shape and atoms relaxed, in the same magnetic order, the pressure changes by +4.12 and −3.60 GPa, which is a bulk modulus of 193 GPa. Each 1% of volume changes a by 0.35% and c by 0.29%.", "The integral of the spin density's size, which is 0.26 μB per atom, changes by −32.97% when squeezed and by +32.07% when stretched, so d ln m/d ln V is 16.26. The net moment changes by −0.037 and +0.040 μB per formula unit.", "Its elastic constants didn't settle whether the structure is mechanically stable, and these results are for it with its symmetry kept.", "The remaining notes are on the crystal's structure and ground state.", "DFT often gives a metal weak moments that the real one lacks, so this one's may not be real."]}, "run_times": {"this_property": ["r²SCAN relaxation in a fixed cell, 9 runs (8 atoms, 1,125 k-points, spin-polarised): from 11 s (1 step) to 56 s (3 steps) on 16 vCPUs, summing to 3.5 min."]}}